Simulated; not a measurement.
{"formula": "MgMn5Ti(PO4)6", "space_group": "P1", "property": "magnetic ground state among collinear orders", "method": {"name": "r²SCAN+U (U = 1.7 eV on Mn and 1.4 eV on Ti)", "program": "dft", "known_error": "On oxides and halides with a U in our tests, it told rightly whether a magnet has a net moment or is an antiferromagnet in 158 of 184, missed measured ordered moments by 0.3 μB on average, and gave an order to 10 of 11 that really have none. Its competing phases and elements may have used any of our builds. Put on one zero, their energies agreed within 0.13 meV per atom in nine of ten, but about one magnetic run in fifty ended in another state."}, "notes": ["The moments are spins alone, and a site's is that within a sphere whose radius is about 0.4 of its atom's shortest bond.", "A label such as Mn1 counts that element's sites, in the structure's order.", "In our tests on oxides of divalent Mn or Ni, the gap in r²SCAN with a U was mostly too narrow, by up to 1.8 eV."], "caution": "Some of these results are doubtful; see the notes after them.", "structure": {"cell": {"a": 8.39, "b": 8.567, "c": 8.632, "alpha": 60.4, "beta": 60.82, "gamma": 88.99}, "sites": [["Mg", "1a", 0.0042, -0.0015, -0.0046], ["Mn", "1a", 0.2406, 0.3851, 0.4927], ["Mn", "1a", 0.2935, 0.7148, 0.8019], ["Mn", "1a", 0.67, 0.5131, 0.2185], ["Mn", "1a", 0.7216, 0.8552, 0.5467], ["Mn", "1a", 0.8027, 0.2307, 0.7819], ["Ti", "1a", 0.1891, 0.0239, 0.2186], ["P", "1a", 0.4618, 0.1101, 0.7248], ["P", "1a", 0.4939, 0.4222, 0.0068], ["P", "1a", 0.5293, 0.8293, 0.2851], ["P", "1a", 0.9669, 0.6244, 0.3001], ["P", "1a", 0.9952, 0.3297, 0.0043], ["P", "1a", 0.9947, 0.8975, 0.7076], ["O", "1a", 0.0152, 0.3059, 0.8288], ["O", "1a", 0.0365, 0.4733, 0.4211], ["O", "1a", 0.0376, 0.0728, 0.7092], ["O", "1a", 0.0907, 0.7351, 0.0559], ["O", "1a", 0.1758, 0.4709, 0.9053], ["O", "1a", 0.1656, 0.8212, 0.6674], ["O", "1a", 0.2774, 0.0497, 0.9482], ["O", "1a", 0.3197, 0.2574, 0.114], ["O", "1a", 0.3667, 0.9109, 0.2634], ["O", "1a", 0.4389, 0.2764, 0.563], ["O", "1a", 0.4733, 0.4144, 0.1979], ["O", "1a", 0.4638, 0.9492, 0.6894], ["O", "1a", 0.4858, 0.6425, 0.305], ["O", "1a", 0.478, 0.6148, 0.8656], ["O", "1a", 0.5241, 0.7935, 0.4782], ["O", "1a", 0.6397, 0.1441, 0.7182], ["O", "1a", 0.6774, 0.4025, 0.8688], ["O", "1a", 0.7236, 0.9662, 0.0878], ["O", "1a", 0.767, 0.5397, 0.3683], ["O", "1a", 0.8144, 0.3667, 0.1294], ["O", "1a", 0.8068, 0.7549, 0.9022], ["O", "1a", 0.9594, 0.782, 0.3461], ["O", "1a", 0.983, 0.1264, 0.1684], ["O", "1a", 0.9862, 0.9634, 0.5066]], "relaxed_in": "r²SCAN+U (U = 1.7 eV on Mn and 1.4 eV on Ti)", "starting_structure": "a calculated one from the Materials Project"}, "values": {"magnetic_order": "ferrimagnetic", "kind_of_order_is_decided_in_this_method": false, "net_moment_μB_per_formula_unit": 5.0, "magnetisation_T": 0.13, "site_moments_μB": {"Mn1": 4.22, "Mn2": -3.29, "Mn3": 3.37, "Mn4": 4.29, "Mn5": -4.06, "O4": -0.04, "O10": 0.04, "O21": 0.04}, "list_of_orders": [{"order": "spins opposed in all of the Mn2–Mn4 pairs at 3.00 Å, all of the Mn1–Mn3 pairs at 3.01 Å, all of the Mn2–Mn3 pairs at 4.37 Å and none of the Mn3–Mn4 pairs at 4.82 Å", "energy_meV_per_magnetic_atom": -4.0}, {"order": "the ground state's order (spins opposed in all of the Mn2–Mn4 pairs at 3.00 Å, none of the Mn1–Mn3 pairs at 3.01 Å, all of the Mn2–Mn3 pairs at 4.37 Å and none of the Mn3–Mn4 pairs at 4.82 Å)", "energy_meV_per_magnetic_atom": -3.7}, {"order": "spins opposed in all of the Mn2–Mn4 pairs at 3.00 Å, all of the Mn1–Mn3 pairs at 3.01 Å, none of the Mn2–Mn3 pairs at 4.37 Å and all of the Mn3–Mn4 pairs at 4.82 Å", "energy_meV_per_magnetic_atom": -3.3}, {"order": "parallel spins", "energy_meV_per_magnetic_atom": 0}]}, "ground_state": {"method": "r²SCAN+U", "program": "dft", "energy_above_hull_meV_per_atom": 53}, "notes_on_the_results": {"notes": ["By their coarse meshes of k-points, the list's energies can be several meV off.", "The magnetic order is undecided, since the lowest states are too close to rank with confidence. One of them has opposed spins and no net moment, and the values are for another. Spins are opposed in all of the Mn2–Mn4 pairs at 3.00 Å and in none of the Mn1–Mn3 pairs at 3.01 Å.", "No state is clearly lower than this one, of those found from 42 collinear starts. The list's distances and energies, per Mn, are from rougher runs with fewer k-points, on the structure relaxed from parallel spins. With the full k-points, and relaxed only where that promised a gain, this state lies 3.6 meV per Mn below parallel spins. Relaxing this order promised next to no gain, so its structure is the one to which the parallel start relaxed. The list leaves out further states, from −3.3 up.", "The electrons with a U may settle in several states, and this is the lowest that a search found in this cell."]}}